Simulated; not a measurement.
{"material": "amorphous Nb₅₀La₂₇Al₂₃ oxide", "nominal_atomic_percent": {"Al": 7.67, "La": 9.0, "Nb": 16.67, "O": 66.67}, "how_its_cells_were_made": "The learned potential PET-MAD-S 1.6 cooled 6 melts of about 101 atoms (starting temperature 3600 to 4200 K) at 80 to 92 K/ps, with its pressure corrected to DFT's, to 45% of their starting temperature, and then to 300 K in a few ps. VASP, in r²SCAN+rVV10 without spin, then relaxed each glass's atoms and volume at 0 K. Springs kept the hot anions from pairing. So fast a quench leaves more disorder than a real glass has, and the composition may really crystallise or unmix.", "cells": 6, "density": {"method": "The volume that VASP's r²SCAN+rVV10 gave after the learned potential's quench.", "known_error": "It was 4% from the measured density (root mean square) in 45 oxide glasses and dense films.", "g_per_cm3": 4.9}, "thermal_conductivity": {"method": "Calculated by the harmonic theory of Allen and Feldman, in r²SCAN+rVV10 without spin, by our plane-wave PAW DFT code. That relaxed each cell's atoms again at its volume, to 0.003 eV/Å, and found its force constants by perturbation theory, at 500 eV and Γ. They were interpolated to 4×4×4 wavevectors, with the long-ranged forces of the Born charges. A mode's diffusivity sums its couplings to the others by the heat flux, and we gave that sum's delta function a Gaussian's standard deviation of 1 to 1.2 meV, which is four spacings of the lower half of the modes. The modes have Bose–Einstein statistics, and the structure is frozen at every temperature. Anharmonicity, the long free paths of sound waves, any electrons' heat and a film's interfaces are left out.", "known_error": "It usually reads low, and it failed its check on films. For about 55 bulk oxide glasses at room temperature, it gave a median 0.8 of the measured value, and 0.65 to 1.1 for eight in ten. About a quarter of those were measured as diffusivities, which we multiplied by our own heat capacities. For 19 oxide and nitride films the median was 0.8 too, but that range was 0.5 to 1.6, and it predicted the changes between one laboratory's films no better than assuming none. In–Zn and In–Ga–Zn oxides read 0.45 to 0.75, and no oxide of Hf or Zr could be checked. Other temperatures are nearly unchecked, and the cold values can be much lower still, as Si₃N₄'s was at 100 K.", "numerical_tests": "In tests on three to fourteen oxide cells each, other k-points, a higher cutoff or HSE06 moved the value at 300 K by under 2%. Twice the atoms moved Al₂O₃'s by 2%, and SiO₂'s by −1 ± 8%. VASP's force constants, with our own sum, agreed within 3% in two cells.", "cautions": ["Some of these results are doubtful; see the notes after them."], "at_300_k_w_per_m_k": 0.774, "its_standard_error_over_the_cells": 0.03, "by_cell_at_300_k_w_per_m_k": {"1": 0.655, "2": 0.738, "3": 0.768, "4": 0.795, "5": 0.821, "6": 0.866}, "thermal_diffusivity_at_300_k_mm2_per_s": 0.346, "by_temperature_w_per_m_k": {"100 K": 0.393, "150 K": 0.538, "200 K": 0.643, "250 K": 0.718, "300 K": 0.774, "400 K": 0.845, "500 K": 0.886, "600 K": 0.911}, "notes_on_the_results": {"cautions": ["In cell 6, some interpolated modes away from Γ are imaginary, and are left out."]}}, "minimum_thermal_conductivity": {"method": "Cahill and Pohl's formula, for comparison, with the speeds of sound from Voigt's averages of VASP's r²SCAN+rVV10 elastic constants. For those a learned potential proposed how the ions follow a strain.", "known_error": "For about 75 oxides and nitrides, the value at 300 K was a median 1.0 times the measured one, and 0.7 to 1.6 for eight in ten. Such cells' Young's moduli average about a fifth under the measured ones, so the speeds are probably a tenth low.", "longitudinal_and_transverse_speeds_km_per_s": [4.97, 2.56], "at_300_k_w_per_m_k": 0.88, "at_high_temperature_w_per_m_k": 0.98}, "thermodynamics": {"method": "Our harmonic sums over the same r²SCAN+rVV10 modes of our DFT code, at constant volume.", "known_error": "They weren't checked against measurements. They leave out anharmonicity, expansion, the glass transition and the configurational entropy.", "heat_capacity_j_per_g_k": {"100 K": 0.192, "150 K": 0.286, "200 K": 0.359, "250 K": 0.414, "300 K": 0.455, "400 K": 0.51, "500 K": 0.541, "600 K": 0.561}, "vibrational_entropy_at_300_k_j_per_k_and_mole_of_atoms": 19.8, "zero_point_energy_mev_per_atom": 71.0}, "vibrations": {"method": "Our sums over the same harmonic r²SCAN+rVV10 modes and Allen–Feldman diffusivities of our DFT code, with the cells pooled. A participation ratio is 1 where all atoms share a mode's energy equally.", "known_error": "They weren't checked against measurements. In four cells of various glasses, VASP's wavenumbers agreed within about 5 cm⁻¹ (root mean square). So small a cell describes the lowest band poorly, and overstates a localised mode's participation ratio.", "columns": ["per cent of the modes", "their mean diffusivity in mm²/s", "per cent of the conductivity at 300 K", "their mean participation ratio at Γ", "per cent of the infrared intensity at Γ, by the Born charges of every cell"], "by_wavenumber_per_cm": {"0 to 100": [9.6, 0.571, 21.1, 0.21, 1.2], "100 to 200": [17.9, 0.382, 25.5, 0.37, 6.8], "200 to 300": [17.2, 0.325, 19.3, 0.43, 11.9], "300 to 400": [14.8, 0.313, 14.4, 0.4, 15.2], "400 to 500": [11.1, 0.24, 7.2, 0.31, 12.2], "500 to 600": [8.4, 0.229, 4.4, 0.23, 17.2], "600 to 700": [7.5, 0.283, 3.9, 0.24, 18.2], "700 to 800": [6.1, 0.288, 2.6, 0.24, 10.0], "800 to 900": [5.7, 0.216, 1.4, 0.16, 6.0], "900 to 1000": [1.7, 0.108, 0.2, 0.07, 1.3], "1000 to 1100": [0.1, 0.073, 0.0, 0.02, 0.1]}}, "dielectric_response": {"method": "Perturbation theory in r²SCAN+rVV10 by our DFT code, on a shifted 2×2×2 mesh, with the ions' part from the harmonic modes at Γ. One soft mode can dominate that part in a cell, so these are medians over every cell.", "known_error": "These weren't themselves checked against measurements. In 356 oxide cells both constants were a median 2% above those of a method in VASP, whose static constant erred by about 25% against measured oxides. That one was 1.6 to 1.8 times too high for five of nine films with much La or Zr, and only 0.4 to 0.6 of the four highest measured constants, those of Nb₂O₅, SrTa₂O₆, LaLuO₃ and a bismuth borate.", "electronic_dielectric_constant": 4.21, "static_dielectric_constant": 20.6, "mean_born_charges_e": {"Al": 3.17, "La": 4.36, "Nb": 5.5, "O": -2.34}}, "run_times": ["r²SCAN+rVV10 relaxation, perturbation theory with a field and Allen–Feldman sums in our DFT code, 6 runs (96 to 102 atoms): 424 to 626 s each on 16 vCPUs (AMD EPYC)."]}